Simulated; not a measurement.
{"property": "adsorption energy", "adsorbate": "RuO4", "adsorbate_name": "ruthenium tetroxide", "adsorbate_formula": "O4Ru", "surface": "bare Pd(111)", "series": ["Adsorption of compounds of Ru on bare Pd(111), changing the ligands", "Adsorption of RuO4 on the close-packed faces of bare metals, changing the metal"], "definition": "The energy of the slab with one adsorbate, less those of the relaxed clean slab and the free adsorbate, so that a negative one means binding. It has no zero-point, thermal or spin–orbit term.", "method": "Plane-wave PAW DFT, with a dipole correction and Gaussian smearing of 0.2 eV, extrapolated to none. r²SCAN+rVV10 relaxed the slabs at a cutoff of 570 eV with a shifted 2×2 mesh, and their energies are single points with a shifted 3×3 mesh. rev-vdW-DF2 and vdW-DF2 each relaxed the lowest structure and its references again, with no search of its own (so a looser form may be lower in it) and with the slab scaled to its own lattice, at 510 eV (570 for vdW-DF2). The free adsorbate is in a box, at Γ with 0.01 eV of smearing. The DFT code's cutoffs are the middle of a smooth edge, and its single points have its search for lower electronic states. The slab's runs have no spin, though r²SCAN+rVV10 would lower the clean one's free energy at this smearing by 0.43 eV by making it magnetic, which is probably an artefact.", "slab": "The slab was cut from the bulk crystal, with 4 atomic layers. The lowest 2 are held at the bulk's places. Its cell has 64 Pd, and one adsorbate on one side, which is 0.95 per nm².", "search": "The learned potential PET-MAD with D3 and another learned potential proposed poses from 208 starts and 48 further moves. DFT took a few steps in 10 trials, and went on to relax 3. The search was for the whole molecule, and didn't look for its reactions, whose products may lie much lower. Starts were put in contact, so a barrier may lie between the gas and a structure here.", "known_errors": "Against 16 measured energies of NH₃ and small organic molecules on Cu, Ag, Au and Pt, r²SCAN+rVV10 failed our check. It missed them by 0.22 eV on average (31% of their mean), always binding too strongly, and changes between like cases by 0.22 eV (42%). The other methods' errors in the energies were 11% in rev-vdW-DF2, 34% in vdW-DF2 and 55% in RPBE (4 cases). None of those adsorbates had Ru. Against the RPA on its own structures, on Cu, Ru, Mo and TiN, r²SCAN+rVV10 bound molecules more strongly by 0.42 eV on average (44%, in 38 cases), and atoms and radicals by 0.45 eV (12%, in 17). rev-vdW-DF2 did so by 21% and 13%. In 70 random cases, two searches that were at least as thorough as this one differed by over 0.05 eV in five (by up to 1.2 eV, or about 50%), and in a sixth only one of them found a minimum with the molecule whole. So a lower structure is missed in a few per cent or more. In 25 cases, 1.3 to 2 times the area moved the energy by 0.02 eV on average (1%), and 0.19 at most. On ten metallic faces two more held layers moved CO's and O's energies by 0.06 eV on average (2%), and by 0.13 at most.", "adsorption_energy_eV": {"r²SCAN+rVV10": -2.55, "rev-vdW-DF2": -2.03, "vdW-DF2": -1.78}, "agreement": "The 3 functionals agree on the sign. They span 0.77 eV, or 30% of r²SCAN+rVV10's value.", "log10_of_the_desorption_rate_per_s": {"about": "Only an estimate, which takes the binding energy for the barrier. Its prefactor of 1e16 per second is assumed, and could be off by two or three powers of ten. Each 0.1 eV of error in the energy is about another, and r²SCAN+rVV10 mostly binds too strongly, so the true rate is probably higher, and may lie outside the range. A reaction may come first.", "150 °C": {"r²SCAN+rVV10": -14, "range_over_the_functionals": [-14, -5]}, "300 °C": {"r²SCAN+rVV10": -6, "range_over_the_functionals": [-6, 0]}}, "in_r²SCAN+rVV10": {"geometry": {"about": "A bond here is a distance within 0.4 Å of the sum of two covalent radii, or 0.3 Å with H.", "binding": "3 of its O are each bonded to 1 Pd of the surface.", "bonds_to_the_surface": {"adsorbate O (which had bonds to 1 Ru) to surface Pd": {"ang": [2.03, 2.03, 2.04], "bond_index_ICOBI": [0.32, 0.32, 0.32]}}, "height_of_its_lowest_O_over_the_outermost_Pd_ang": 2.08, "its_most_changed_bonds_free_and_adsorbed_ang": {"Ru–O": [[1.682, 1.773], [1.682, 1.772], [1.682, 1.772], [1.682, 1.688]]}, "largest_move_in_the_slab_but_for_H_ang": {"Pd": 0.07}, "shortest_distance_to_its_periodic_images_ang": 8.14}, "parts_of_the_energy_eV": {"straining_the_slab": 0.06, "straining_the_adsorbate": 0.56, "joining_the_two_in_those_shapes": -3.17}, "rVV10's_term_within_the_whole_eV": -0.45, "bader_charges_e": {"net_on_the_adsorbate's_atoms": -0.81, "at_its_closest_bonds_before_and_after": {"adsorbate O (which had bonds to 1 Ru)": [-0.61, -0.77], "surface Pd": [-0.03, 0.18]}}, "dipole_of_the_free_adsorbate_debye": 0.0, "work_function_clean_and_covered_eV": [5.33, 5.93], "d_band_centre_of_the_clean_site_from_the_fermi_level_eV": {"Pd": -1.82}, "vibrations": {"about": "Harmonic and unscaled. The slab is fixed. Modes against the surface are rough, and those under 100 cm⁻¹ aren't listed.", "free_per_cm": [987, 986, 986, 966, 363, 363, 363, 336, 336], "adsorbed_per_cm": [936, 748, 747, 711, 407, 407, 382, 257, 257, 147, 146, 125], "change_of_zero_point_energy_on_adsorption_eV": -0.01}, "structure": {"about": "In Å, from the slab's nearest atom, with z along the outward normal.", "cell_ang": [[11.004, 0.0, 0.0], [-5.502, 9.529, 0.0], [0.0, 0.0, 24.0]], "adsorbate": ["Ru -0.01 1.63 2.67", "O 0.00 -0.02 2.03", "O 0.00 1.63 4.35", "O 1.43 2.46 2.03", "O -1.44 2.46 2.03"], "nearest_atoms_of_the_slab": ["Pd 0.00 0.00 0.00", "Pd 1.41 2.44 0.00", "Pd -1.41 2.44 0.00", "Pd -4.14 2.42 -0.06", "Pd -2.76 4.82 -0.06", "Pd -1.38 -2.36 -0.06", "Pd 2.77 4.82 -0.06", "Pd 1.39 -2.36 -0.06", "Pd 4.15 2.42 -0.06", "Pd -2.79 0.02 -0.07", "Pd 0.00 4.85 -0.07", "Pd 2.78 0.02 -0.07"]}}, "as_the_other_functionals_relaxed_it": {"rev-vdW-DF2": {"lattice_longer_by_percent": 0.6, "bond_from_its_O_to_Pd_ang": 2.05}, "vdW-DF2": {"lattice_longer_by_percent": 5.1, "bond_from_its_O_to_Pd_ang": 2.12}}, "orbital_levels_from_the_vacuum_eV": {"about": "An empty level within 1.2 eV of the vacuum is left out.", "r²SCAN+rVV10": {"free_adsorbate": {"highest_filled": -9.23, "lowest_empty": -5.73}}}, "runs_below": "They are those on the slab with its adsorbate, and any that ran out of memory. The references' had like inputs, and are left out with their warnings. The first steps were stopped after six on purpose, which the DFT code can call a failure.", "run_times": ["relaxations with a learned potential, and not DFT (69 atoms): 12 s on one shared H100.", "search for poses with the learned potential PET-MAD-S 1.6.0 and D3 (69 atoms): 653 s on 16 vCPUs (AMD EPYC).", "r²SCAN+rVV10 first steps from several poses in the DFT code, 3 runs (69 atoms): 317 to 1,907 s each on 8 vCPUs (AMD EPYC, Intel Xeon).", "r²SCAN+rVV10 relaxation, 3 runs (69 atoms): 144 to 191 s each on 8 vCPUs (AMD EPYC, Intel Xeon).", "r²SCAN+rVV10 forces at displaced structures, for vibrations, in the DFT code (69 atoms): 1,987 s on 8 vCPUs (AMD EPYC).", "r²SCAN+rVV10 single point (69 atoms): 944 s on 8 vCPUs (Intel Xeon).", "rev-vdW-DF2 relaxation (69 atoms): 126 s on 8 vCPUs (Intel Xeon).", "rev-vdW-DF2 single point (69 atoms): 134 s on 8 vCPUs (Intel Xeon).", "vdW-DF2 relaxation (69 atoms): 191 s on 8 vCPUs (AMD EPYC).", "vdW-DF2 single point (69 atoms): 99 s on 8 vCPUs (AMD EPYC)."]}